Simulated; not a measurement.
{"formula": "Ca2Mg5Si8O22F2", "space_group": "C2/m", "property": "Seebeck coefficient against doping and temperature", "of": {"carriers": "holes"}, "method": {"name": "Boltzmann equation at a constant relaxation time, on r²SCAN's bands with spin–orbit coupling", "program": "The DFT code and BoltzTraP2 26.3.1", "known_error": "In our only tests with gaps over 1 eV in r²SCAN, on three oxides and TiCoSb, whose gaps reach 2.2 eV, it fell short of all 14 measured coefficients, typically by a third. Our checks add no k-points between the lines that a note describes, so a value can occasionally be off by several times what they show, above all where many bands cross near an edge, as in a supercell."}, "notes": ["Each mass is that of one parabolic band with as many holes and the same conductivity or Seebeck coefficient.", "While one sign of carrier conducts, the coefficient depends on how the relaxation time changes with energy, and not on its length. The second set of values has scattering in proportion to the density of states, which in doped crystals missed measurements by more, nearly always falling short, and sometimes had the wrong sign.", "The highest power factor is sought among the dopings of 10¹⁷ to 10²¹ per cm³ that give the coefficient the carriers' own sign, and leave the Fermi level within 0.5 eV of the gap.", "Doping only moves the Fermi level in the static crystal's bands, which is crude at 10²¹ per cm³. Phonon drag and polarons are left out, and whether the crystal can be so doped or so heated isn't calculated.", "The remaining notes are on the crystal's structure and ground state.", "The gap in r²SCAN is typically 20 to 30% too narrow, by our tests."], "caution": "Some of these results are doubtful; see the notes after them.", "values": {"net_doping_per_cm3": [1e+18, 1e+19, 1e+20, 1e+21], "seebeck_coefficient_microvolt_per_K": {"300 K": [691, 493, 294, 98], "600 K": [745, 546, 348, 150], "900 K": [779, 580, 382, 184]}, "seebeck_coefficient_with_scattering_by_density_of_states_microvolt_per_K": {"300 K": [674, 476, 278, 82], "600 K": [724, 525, 326, 125], "900 K": [756, 557, 358, 159]}, "seebeck_coefficient_by_axis_microvolt_per_K": {"best conducting": {"300 K": [690, 492, 294, 97], "600 K": [742, 543, 344, 145], "900 K": [773, 575, 376, 178]}, "second": {"300 K": [695, 496, 298, 105], "600 K": [755, 556, 358, 162], "900 K": [796, 598, 400, 204]}, "third": {"300 K": [700, 502, 312, 176], "600 K": [857, 659, 462, 272], "900 K": [884, 686, 487, 286]}}, "conductivity_over_relaxation_time_1e18_per_ohm_m_s": {"300 K": [0.0062, 0.062, 0.61, 5.3], "600 K": [0.0046, 0.045, 0.45, 3.9], "900 K": [0.0033, 0.033, 0.33, 2.9]}, "conductivity_over_relaxation_time_by_axis_1e18_per_ohm_m_s": {"best conducting": {"300 K": [0.016, 0.16, 1.6, 13], "600 K": [0.011, 0.11, 1.1, 9.7], "900 K": [0.0082, 0.082, 0.81, 7.1]}, "second": {"300 K": [0.0027, 0.027, 0.27, 2.4], "600 K": [0.0021, 0.021, 0.21, 1.9], "900 K": [0.0016, 0.016, 0.16, 1.5]}, "third": {"300 K": [0.00011, 0.0011, 0.011, 0.097], "600 K": [0.00014, 0.0014, 0.014, 0.16], "900 K": [0.00018, 0.0018, 0.018, 0.19]}}, "fermi_level_below_the_valence_band_top_eV": {"300 K": [-0.15, -0.1, -0.03, 0.05], "600 K": [-0.36, -0.24, -0.12, 0.02], "900 K": [-0.58, -0.4, -0.22, -0.03]}, "conductivity_mass_in_electron_masses": {"300 K": [4.5, 4.5, 4.6, 5.3], "600 K": [6.2, 6.2, 6.3, 7.2], "900 K": [8.4, 8.4, 8.5, 9.6]}, "seebeck_mass_in_electron_masses": {"300 K": [4.6, 4.6, 4.5, 3.5], "600 K": [3.5, 3.5, 3.5, 3.0], "900 K": [3.0, 3.0, 3.0, 2.8]}, "highest_power_factor_over_relaxation_time_1e10_W_per_m_K2_s": {"300 K": 7.2, "600 K": 9.3, "900 K": 10}, "doping_at_that_power_factor_per_cm3": {"300 K": 4e+20, "600 K": 6e+20, "900 K": 9e+20}, "seebeck_coefficient_at_that_power_factor_microvolt_per_K": {"300 K": 179, "600 K": 189, "900 K": 194}, "gap_of_these_bands_eV": 5.98}, "structure": {"cell": {"a": 9.82, "b": 17.998, "c": 5.268, "beta": 104.65}, "sites": [["Ca", "4g", 0, 0.2779, 0], ["Mg", "2c", 0, 0, 0.5], ["Mg", "4g", 0, 0.0883, 0], ["Mg", "4h", 0, 0.1762, 0.5], ["Si", "8j", 0.2111, 0.3289, 0.6957], ["Si", "8j", 0.218, 0.4163, 0.2029], ["O", "4i", 0.3405, 0, 0.7926], ["O", "8j", 0.1124, 0.0848, 0.718], ["O", "8j", 0.1185, 0.1698, 0.2244], ["O", "8j", 0.1354, 0.2512, 0.7081], ["O", "8j", 0.1527, 0.3647, 0.3989], ["O", "8j", 0.1551, 0.3807, 0.9117], ["F", "4i", 0.1017, 0, 0.2121]], "relaxed_in": "r²SCAN", "starting_structure": "a measured one from the Crystallography Open Database"}, "ground_state": {"method": "r²SCAN", "program": "dft", "energy_above_hull_meV_per_atom": 0, "magnetic_order": "none"}, "notes_on_the_results": {"notes": ["The bands have a gap of 5.98 eV, against a gap of 5.98 eV without spin–orbit coupling.", "Within 0.3 eV of their top, the valence bands have maxima at Γ (one valley), at the zone-boundary point k = (0.5, 0.5, 0) (one valley, 0.14 eV lower), at the zone-boundary point k = (0.5, 0.5, 0) (one valley, 0.20 eV lower) and at a point near k = (0.33, 0, 0.01) (2 valleys, 0.25 eV lower). Here k is in the reciprocal axes of the conventional cell. Valleys with a barrier of under 15 meV between them count as one. Where two bands cross, the interpolation can make the crossing look like a valley.", "The sums count the calculated bands' states within 1.2 eV of the band edges, with BoltzTraP2's limit on the Fermi function's argument (fd._FD_XMAX) set to 60. For the second set, our script finds the mean squared velocity at each energy in bins of 0.005 meV, on up to eight randomly shifted k-meshes.", "BoltzTraP2 interpolated the bands from 335 k-points that symmetry leaves distinct, and misses further points near the edges by about 1 meV. The crystal's lattice planes lie up to 9.0 Å apart, so each k-point near a band edge was put on a line of 12 across the zone, at right angles to those planes. As a check, the sums were repeated with lines of half as many, and with a Fourier series that is smoother from one line to the next, each time with other random shifts. That changes the given tables of Seebeck coefficients and conductivities by 3% or less, with a coefficient's size taken as at least 86 μV/K and at most 500.", "The values without an axis are for grains of all orientations side by side. In so low a symmetry the axes are the conductivity's principal ones, which are found anew at each doping and temperature. It can conduct under 5% as well along the third as it does at best, so the coefficient there is of little use."]}, "run_times": {"this_property": ["r²SCAN+SOC single point with band energies, 3 runs (39 atoms, 24 k-points): from 36 s (bands at 25 k-points) to 91 s (bands at 75 k-points) on 16 vCPUs (AMD EPYC), summing to 3.1 min.", "r²SCAN+SOC single point with band energies, 2 runs (39 atoms, 24 k-points): 6.0 min (bands at 116 k-points) and 7.3 min (bands at 117 k-points) on 16 vCPUs (Intel Xeon).", "BoltzTraP2, band interpolation and Boltzmann transport, 3 runs (39 atoms, 15 bands): from 19 s to 26 s (both of those: 335 irreducible k-points) on 4 vCPUs (AMD EPYC), summing to 68 s.", "BoltzTraP2, band interpolation and search for valleys (39 atoms, 15 bands, 108 irreducible k-points): 2 s on 4 vCPUs (Intel Xeon).", "Together these used 4.5 vCPU-hours."]}}